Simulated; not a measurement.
{"formula": "CsRbAgP", "space_group": "Ama2", "property": "relaxed structure and formation energy", "method": {"name": "r²SCAN+rVV10", "program": "dft"}, "notes": ["A learned potential took the relaxation's first steps, and DFT finished it. No distortion of lower symmetry was looked for, except any that an order of spins or orbitals brings, so the crystal may be unstable against one.", "The hull is built from a list of measured and predicted phases of these elements, in the same method. Most of those were relaxed by a learned potential and then loosely by DFT, which in a few left the potential's cell as it was.", "In our tests the cohesive energies of 22 transition metals missed by 0.4 eV per atom on average, and a compound carries its elements' errors in proportion.", "The formation energy is relative to bcc Cs, bcc Rb, fcc Ag and black P (measured enthalpies usually start from red P or else from white P, which lies higher).", "Our list of phases has no other structure of this formula, so none was compared.", "The gap in r²SCAN+rVV10 is typically 20 to 30% too narrow, by our tests."], "structure": {"cell": {"a": 6.175, "b": 7.91, "c": 10.572}, "sites": [["Cs", "4b", 0.25, 0.1419, 0], ["Rb", "4b", 0.25, 0.1425, 0.3406], ["Ag", "4a", 0, 0, 0.6726], ["P", "4b", 0.25, 0.2391, 0.6672]], "relaxed_in": "r²SCAN+rVV10", "before_relaxation": {"source": "a calculated one from the Open Quantum Materials Database", "space_group": "Ama2", "cell": {"a": 6.355, "b": 8.015, "c": 10.683}, "sites": [["Cs", "4b", 0.25, 0.1404, 0], ["Rb", "4b", 0.25, 0.1402, 0.3431], ["Ag", "4a", 0, 0, 0.6721], ["P", "4b", 0.25, 0.2362, 0.6672]]}}, "values": {"formation_energy_eV_per_atom": -0.417, "energy_above_hull_meV_per_atom": 9, "cohesive_energy_eV_per_atom": 2.5, "band_gap_eV": 1.32, "gap_is_direct": true, "least_direct_gap_eV": 1.32, "density_g_per_cm3": 4.59, "volume_Å3_per_atom": 32.27, "magnetic_order": "none", "dimensions_of_bonding": 3, "is_polar": true, "nearest_neighbours_Å": {"Ag–P": 2.44, "Rb–P": 3.54, "Cs–Rb": 3.6}, "neighbours": {"Cs": "5 Rb at 3.60 to 4.30 Å, 4 P (1 at 3.60, 1 at 3.64 and 2 at 3.68 Å), 4 Ag (2 at 3.71 and 2 at 3.95 Å) and 2 Cs at 3.82 Å", "Rb": "4 P (1 at 3.54, 1 at 3.68 and 2 at 3.71 Å), 5 Cs at 3.60 to 4.30 Å, 4 Ag (2 at 3.68 and 2 at 4.00 Å) and 2 Rb at 3.82 Å", "Ag": "2 P at 2.44 Å (177° apart), 2 Ag at 3.09 Å, 2 Rb at 3.68 Å and 4 Cs (2 at 3.71 and 2 at 3.95 Å)", "P": "2 Ag at 2.44 Å (78° apart), 4 Rb (1 at 3.54, 1 at 3.68 and 2 at 3.71 Å) and 4 Cs (1 at 3.60, 1 at 3.64 and 2 at 3.68 Å)"}, "lowest_mixture_of_other_formulas": [{"formula": "Cs2AgP", "space_group": "Cmcm", "share_of_atoms": 0.5, "formation_energy_eV_per_atom": -0.44, "structure_is_by_analogy": true}, {"formula": "Rb2AgP", "space_group": "Cmcm", "share_of_atoms": 0.5, "formation_energy_eV_per_atom": -0.411, "structure_is_by_analogy": true}], "energy_above_that_mixture_meV_per_atom": 9}, "notes_on_the_results": {"notes": ["No moments survive from a start with parallel spins.", "The band gap is direct, at Γ."], "on_the_method": {"known_error": "On compounds with a large volume per atom in our tests, it missed measured formation enthalpies by 0.06 eV per atom and volumes by 1.7% on average. Its competing phases and elements may have used any of our builds. Put on one zero, their energies agreed within 0.13 meV per atom in nine of ten, but about one magnetic run in fifty ended in another state."}}, "run_times": {"relaxation_and_ground_state": ["The learned potential PET-MAD, first guess at the structure, which DFT may not use (8 atoms): 19 s on 4 vCPUs (AMD EPYC).", "r²SCAN+rVV10 single point, 2 runs (8 atoms): 19 s (36 k-points, spin-polarised) and 25 s (144 k-points) on 4 vCPUs (Intel Xeon).", "r²SCAN+rVV10 relaxation (8 atoms, 36 k-points, 5 steps): 23 s on 4 vCPUs (Intel Xeon).", "r²SCAN+rVV10 single point with band energies, 2 runs (8 atoms, 36 k-points): 17 s (bands at 4 k-points) and 31 s (bands at 53 k-points) on 4 vCPUs (Intel Xeon).", "Together these used 8.9 vCPU-minutes."]}}